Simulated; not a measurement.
{"formula": "Li2IrPtCd2In2", "space_group": "P-4m2", "property": "orbital make-up of the electronic states", "method": {"name": "r²SCAN, with Löwdin's projections of the states", "program": "our DFT code", "known_error": "In our tests on 61 crystals, our DFT code and VASP agreed within 0.05 eV on a centre and 1 point on a share nine times in ten, but another choice of orbitals often changes a share by 10 to 60% of itself, and typically moves a centre by 0.1 eV, or by 0.3 for an early metal's d and 0.7 for a metal's p."}, "notes": ["Our DFT code projects the states on free atoms' orbitals, made orthogonal by Löwdin's method, and our own script averages over energy, so counts and shares are approximate.", "A shell's centre is the mean energy of the middle 80% of its filled states, over all its element's atoms, and its marks are the means around their 10% and 90% points. Its count includes its share of the bonds, so a formally empty shell has one too.", "In our tests against measurement (in arXiv:1505.05245 and arXiv:2007.11150), r²SCAN put the d states of Zn and Cd 1.6 to 3.2 eV too high.", "Energies are from the Fermi level, and states are counted down to −12 eV, or −17 for Cd 4d, In 5s and In 5p. A shell may have gaps between its marks, so its centre is a mean and needn't be a level. Weight in a distant band can pull a mark far out, and the centre too.", "Densities of states are of both spins, and are converged to about 5%, except beside narrow peaks and in dips. Those at the Fermi level are averaged over about 0.1 eV, so beside a steep edge they take in its tail.", "The rest of the states lies in shells that aren't named, such as most elements' outer s, or in no orbital, as between the atoms. Most metals' empty p shells aren't projected on, so their neighbours' counts and shares take in part of that weight.", "These states are calculated without spin–orbit coupling, which would split In 5p, Ir 5d and Pt 5d."], "values": {"filled_shells": {"Ir 5d": {"electrons_per_atom": 8.4, "centre_eV": -2.23, "lower_mark_eV": -4.0, "upper_mark_eV": -1.0}, "Pt 5d": {"electrons_per_atom": 9.2, "centre_eV": -3.24, "lower_mark_eV": -4.6, "upper_mark_eV": -2.0}, "Cd 4d": {"electrons_per_atom": 10.0, "centre_eV": -9.12, "lower_mark_eV": -9.3, "upper_mark_eV": -8.8}, "In 5s": {"electrons_per_atom": 1.3, "centre_eV": -6.19, "lower_mark_eV": -8.9, "upper_mark_eV": -2.4}, "In 5p": {"electrons_per_atom": 2.7, "centre_eV": -3.18, "lower_mark_eV": -6.5, "upper_mark_eV": -0.5}}, "states_at_the_fermi_level_per_eV_per_atom": 0.32, "mean_states_per_eV_per_atom_in_ranges_from_the_fermi_level": {"−1.5 to 0 eV": 0.35, "−0.3 to 0 eV": 0.35, "0 to 0.3 eV": 0.31, "0 to 1.5 eV": 0.27}, "shares_at_the_fermi_level_percent": {"In 5p": 39, "Ir 5d": 25, "Pt 5d": 9, "In 5s": 5, "Cd 4d": 1, "the rest": 22}, "states_at_the_fermi_level_per_eV_per_atom_of_its_element": {"Ir 5d": 0.62, "Pt 5d": 0.22, "Cd 4d": 0.012, "In 5s": 0.062, "In 5p": 0.49}}, "structure": {"cell": {"a": 4.573, "c": 6.52}, "sites": [["Li", "1a", 0, 0, 0], ["Li", "1c", 0.5, 0.5, 0.5], ["Ir", "1b", 0.5, 0.5, 0], ["Pt", "1d", 0, 0, 0.5], ["Cd", "2g", 0, 0.5, 0.2488], ["In", "2g", 0, 0.5, 0.7557]], "relaxed_in": "r²SCAN", "starting_structure": "a calculated one from the Open Quantum Materials Database"}, "ground_state": {"method": "r²SCAN", "program": "our DFT code", "energy_above_hull_meV_per_atom": 7, "magnetic_order": "none"}, "notes_on_the_results": {"notes": ["Within 1.5 eV of the Fermi level the density of states, per eV and atom and averaged over about 0.1 eV, is highest (0.45) at the lower end of that range. Within 1.5 eV of the Fermi level it is lowest (0.21) at the upper end of that range."]}, "run_times": {"this_property": ["Our DFT code, r²SCAN single point with density of states (8 atoms, 384 k-points, 1,960-point k-mesh for the density of states): 2.6 min on 4 vCPUs (Intel Xeon)."]}}